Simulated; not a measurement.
{"formula": "SrGaAsO", "space_group": "P6_3mc", "property": "Raman spectrum", "method": {"name": "harmonic modes at Γ, from force constants, Born charges and Raman tensors by perturbation theory in r²SCAN, with Placzek's formula for a powder's areas at 532 nm and 300 K, off resonance", "program": "The DFT code, with our own scripts for the modes, their symmetries and their areas", "known_error": "In our tests on 40 insulators, half of 110 measured Raman lines were met within 1.4%, and nine in ten within 7%; the line of largest area was the one that is measured strongest in 8 of 10 crystals (whose spectra we took from memory), and no efficiency was set against a measured one."}, "notes": ["Strongest means of largest area. Widths aren't calculated, and a narrow line may stand taller.", "Only a few kinds of bond are examined in naming a mode's motion, so it may also stretch others.", "Polar modes are given at their transverse frequencies, with only the Raman area that is scattered within about 15 cm⁻¹ of those. Their longitudinal and oblique waves scatter at other frequencies, and are left out of the lines, the total and the shares.", "Stability away from Γ wasn't calculated.", "The remaining notes are on the crystal's structure and ground state.", "The gap in r²SCAN is typically 20 to 30% too narrow, by our tests."], "caution": "Some of these results are doubtful; see the notes after them.", "structure": {"cell": {"a": 4.024, "c": 11.828}, "sites": [["Sr", "2b", "1/3", "2/3", 0], ["Ga", "2a", 0, 0, 0.2206], ["As", "2b", "1/3", "2/3", 0.2951], ["O", "2a", 0, 0, 0.0636]], "relaxed_in": "r²SCAN", "starting_structure": "a calculated one from the Alexandria database"}, "values": {"lines_allowed_by_symmetry": 10, "strongest_line_cm-1": 230, "strongest_line_percent_of_area": 42, "strongest_line_efficiency_1e-9_per_cm_per_sr": 550, "total_efficiency_1e-9_per_cm_per_sr": 1300, "lines": [{"frequency_cm-1": 56, "symmetry": "E2", "area_percent_of_strongest": 2, "kinetic_energy_and_motion": "Ga 34%, As 31%, Sr 30%"}, {"frequency_cm-1": 84, "symmetry": "E2", "area_percent_of_strongest": 44, "kinetic_energy_and_motion": "Sr 60%, As 21%"}, {"frequency_cm-1": 100, "symmetry": "E1", "area_percent_of_strongest": 10, "kinetic_energy_and_motion": "Sr 55%, As 23%, Ga 19%"}, {"frequency_cm-1": 139, "symmetry": "A1", "area_percent_of_strongest": 7, "kinetic_energy_and_motion": "Sr 61%, As 33%"}, {"frequency_cm-1": 223, "symmetry": "A1", "area_percent_of_strongest": 55, "kinetic_energy_and_motion": "Ga 52%, As 37%; shifts GaO groups"}, {"frequency_cm-1": 230, "symmetry": "E2", "area_percent_of_strongest": 100, "kinetic_energy_and_motion": "Ga 52%, As 47%; stretches Ga–As"}, {"frequency_cm-1": 231, "symmetry": "E1", "area_percent_of_strongest": 17, "kinetic_energy_and_motion": "Ga 53%, As 47%; stretches Ga–As"}, {"frequency_cm-1": 324, "symmetry": "E1", "area_percent_of_strongest": 1, "kinetic_energy_and_motion": "O 90%; turns GaO groups"}, {"frequency_cm-1": 329, "symmetry": "E2", "area_percent_of_strongest": "<1", "kinetic_energy_and_motion": "O 90%; turns GaO groups"}, {"frequency_cm-1": 572, "symmetry": "A1", "area_percent_of_strongest": 2, "kinetic_energy_and_motion": "O 85%, Ga 15%; stretches Ga–O"}], "optical_modes_by_where_symmetry_allows_them": {"Raman": "4E2", "Raman and infrared": "3A1 + 3E1", "neither Raman nor infrared": "4B1"}, "mean_electronic_permittivity": 7.01}, "ground_state": {"method": "r²SCAN", "program": "dft", "energy_above_hull_meV_per_atom": 0, "magnetic_order": "none"}, "notes_on_the_results": {"notes": ["With a least direct gap of only 1.78 eV in r²SCAN, the Raman strengths are rough, and in our test a gap of 1.2 eV gave ZnO the wrong strongest line. They grow fast as a gap narrows, so any error in the gap shows in them, and a laser of 2.33 eV that is near the real gap, or above it, gives other strengths, by resonance."]}, "run_times": {"this_property": ["r²SCAN DFPT Γ-point phonons, permittivity and Born charges with their ground state (8 atoms, 147 k-points, 845-point k-mesh for the density and further k-points of its own for the field's response): 85 s on 16 vCPUs (AMD EPYC).", "r²SCAN DFPT Raman tensors and χ⁽²⁾ with their ground state (8 atoms, 72 k-points, 1,350-point k-mesh for the density and further k-points of its own for the field's response): 6.5 min on 16 vCPUs (AMD EPYC).", "Together these used 2.1 vCPU-hours."]}}